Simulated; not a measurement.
{"formula": "Ca2TaVO6", "space_group": "P2_1/c", "property": "dielectric response", "method": {"name": "r²SCAN+U (U = 1 eV on V) finite displacements for the vibrations and the Born charges, by forces and Berry phases, and HSE06 perturbation theory for the electronic permittivity, at 0 K, in its magnetic order and averaged over that order's domains", "program": "dft", "known_error": "In our tests of this method on magnetic insulators in which HSE06 gave a value, most of them with a U, the electronic permittivity was typically 5% from the measured one (12 crystals, whose mean errors reached 10%), and the static one typically 7% (15, many measured at room temperature, whose mean errors reached 21%)."}, "notes": ["Perturbation theory here doesn't take r²SCAN with spin, so the electronic permittivity is HSE06's, on the same structure.", "The indices and the reflectance, at normal incidence, hold well below the gap and above the vibrations, and the polarisability is by Clausius and Mossotti's relation. A single permittivity is a mean over directions, and the single index and the reflectance follow from the mean electronic permittivity. The principal indices are listed lowest first, and the birefringence is their spread.", "Tensors have x along a and y in the plane of a and b, and a Born tensor is that of the atom at its site's listed position, with a row for each direction of the field. An element's sites are numbered in the structure's order.", "The listed frequencies are harmonic, at Γ and transverse, with each degenerate set given once. Stability away from Γ wasn't calculated.", "The values leave out spin–orbit coupling.", "The remaining notes are on the crystal's structure and ground state.", "In our tests on oxides, the gap in r²SCAN with a U missed measured ones by 0.5 eV on average, and was about as often too wide as too narrow.", "r²SCAN+U can choose the wrong magnetic order, or give one to a crystal that really has none."], "caution": "Some of these results are doubtful; see the notes after them.", "structure": {"cell": {"a": 5.443, "b": 5.566, "c": 9.422, "beta": 125.26}, "sites": [["Ca", "4e", 0.2629, 0.0476, 0.7509], ["Ta", "2a", 0, 0, 0], ["V", "2d", 0.5, 0, 0.5], ["O", "4e", 0.1625, 0.0257, 0.25], ["O", "4e", 0.2476, 0.7129, 0.0484], ["O", "4e", 0.3382, 0.2066, 0.0443]], "relaxed_in": "r²SCAN+U (U = 1 eV on V)", "starting_structure": "a calculated one from the Alexandria database"}, "values": {"static_permittivity": 23.5, "electronic_permittivity": 4.44, "ionic_permittivity": 19.1, "refractive_index": 2.11, "principal_refractive_indices": [2.091, 2.113, 2.114], "birefringence": 0.023, "reflectance_below_the_gap": 0.127, "electronic_polarisability_Å3_per_formula_unit": 14.9, "static_permittivity_tensor": [[21.3, 0, 0.3], [0, 22.3, 0], [0.3, 0, 26.9]], "electronic_permittivity_tensor": [[4.38, 0, 0.02], [0, 4.47, 0], [0.02, 0, 4.46]], "born_charges_e": [{"site": "Ca", "mean": 2.47, "tensor": [[2.48, -0.05, 0.04], [-0.24, 2.49, 0], [-0.03, -0.02, 2.43]]}, {"site": "Ta", "mean": 7.07, "tensor": [[6.96, -0.37, 0.7], [0.5, 7.09, 0.01], [-0.59, 0.08, 7.17]]}, {"site": "V", "mean": 4.02, "tensor": [[3.56, -0.84, -0.2], [-0.48, 4.06, 0.22], [0.41, -0.15, 4.45]]}, {"site": "O1", "mean": -2.72, "tensor": [[-1.85, 0.05, 0.15], [-0.07, -1.69, -0.11], [0.32, -0.04, -4.62]]}, {"site": "O2", "mean": -2.58, "tensor": [[-2.66, 1.29, -0.29], [1.11, -3.31, 0.37], [-0.08, 0.23, -1.76]]}, {"site": "O3", "mean": -2.72, "tensor": [[-3.23, -1.38, -0.15], [-1.49, -3.06, -0.03], [-0.13, 0.04, -1.86]]}], "infrared_active_frequencies_cm-1": [96, 109, 142, 146, 167, 178, 179, 203, 218, 235, 250, 254, 268, 279, 285, 296, 312, 313, 324, 331, 348, 366, 370, 380, 430, 432, 496, 529, 531, 542, 560, 573, 576], "permittivity_that_each_adds": [0.2, 0.23, 0.03, 0.07, 1.29, 1.04, 0.0, 0.54, 0.93, 1.01, 3.53, 2.81, 0.08, 1.05, 0.04, 0.08, 1.33, 0.21, 0.06, 0.05, 0.84, 0.42, 0.67, 0.71, 0.05, 0.04, 0.02, 0.08, 0.09, 0.15, 0.62, 0.39, 0.4], "other_optical_frequencies_cm-1": [154, 172, 180, 192, 196, 207, 221, 241, 254, 285, 322, 334, 359, 385, 445, 445, 455, 479, 587, 608, 621, 747, 798, 817], "highest_polar_longitudinal_frequency_cm-1": 783}, "ground_state": {"method": "r²SCAN+U", "program": "dft", "energy_above_hull_meV_per_atom": 0, "magnetic_order": "antiferromagnetic"}, "notes_on_the_results": {"notes": ["Of the 19.1 that the ions add to the mean permittivity, 3.53 comes from the vibration at 250 cm⁻¹ (kinetic energy 49% O, 31% Ta and 17% V) and 2.81 from that at 254 cm⁻¹ (55% O and 30% Ta). The lowest vibration that adds 0.1 or more is at 96 cm⁻¹ (67% Ta, 14% Ca and 13% O), and adds 0.20. The polar vibrations' mean frequency, weighted by what each adds and taken over inverse squares, is 238 cm⁻¹.", "The lowest optical vibration's kinetic energy is 67% Ta, 14% Ca and 13% O, and the highest one's 100% O.", "Where the gap without exact exchange is narrow or closed, as it is here, HSE06's electronic permittivity can be far off.", "The structure's symmetry forbids piezoelectricity.", "For comparison, the crystal was relaxed again and calculated wholly in PBEsol, with a U of 2.4 eV on V. Its volume there is 1.1% smaller. Its gap on the k-mesh is then 1.20 eV. That gives a mean electronic permittivity of 5.56 and a static one of 24.0, with the lowest vibration at 93 cm⁻¹. That relaxation, and any run in PBEsol with phonons or Berry phases, count in this record's times, but not in its values."]}, "run_times": {"this_property": ["r²SCAN+U finite-difference Γ-point phonons with their ground state (40 atoms, 48 k-points, spin-polarised): 2.2 h on 16 vCPUs (AMD EPYC).", "r²SCAN+U single point with Berry-phase polarisation, 61 runs (40 atoms, 5×5×5 k-mesh, spin-polarised): 1.8 to 5.5 min each on 16 vCPUs (AMD EPYC), summing to 4.0 h.", "HSE06 single point (40 atoms, 16 k-points, spin-polarised): 3.5 h on 16 vCPUs (AMD EPYC).", "HSE06 DFPT permittivity and Born charges with their ground state (40 atoms, 16 k-points, further k-points of its own for the field's response, spin-polarised): 23 min on 32 vCPUs (AMD EPYC).", "PBEsol+U single point, 3 runs (40 atoms, spin-polarised): from 21 s (24 k-points) to 70 s (90 k-points) on 16 vCPUs (AMD EPYC), summing to 1.9 min.", "PBEsol+U search for the lowest filling of the orbitals (40 atoms, 8 k-points, spin-polarised, light settings): 4.1 min on 4 vCPUs (AMD EPYC).", "PBEsol+U relaxation (40 atoms, 24 k-points, spin-polarised, 7 steps): 41 s on 16 vCPUs (AMD EPYC).", "PBEsol+U single point with band energies, 2 runs (40 atoms, 90 k-points, spin-polarised): 61 s (bands at 51 k-points) and 70 s (bands at 69 k-points) on 16 vCPUs (AMD EPYC).", "PBEsol+U DFPT Γ-point phonons, permittivity and Born charges with their ground state (40 atoms, 48 k-points, 4×4×4 k-mesh for the field's response in a reduced basis, spin-polarised): 3.5 h on 32 vCPUs (AMD EPYC).", "Together these used 282 vCPU-hours."]}}